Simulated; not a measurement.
{"formula": "BaPd2", "space_group": "Fd-3m", "property": "surface energy and work function", "of": {"face": "(1 0 0)", "termination": "half a plane of Pd, with Ba at 1.00 Å beneath it as cut"}, "method": {"name": "r²SCAN on a slab", "program": "dft", "known_error": "In our r²SCAN tests, work functions were 0.2 eV too low on average and up to 0.7 (37 faces of 16 crystals), and five elements' mean surface energies within 21% of measurement; compounds' are untested."}, "notes": ["Those differ slightly, which adds to the error of any difference between the runs, and can by itself fail a check.", "The surface stress is rough: in our test on one face of a metal, it went from 0.8 to 1.9 N/m with the mesh and the thickness.", "The cut leaves half of one plane on each side, and a face that ends in a whole plane can have very different values.", "The cut breaks 31.1 Ba–Pd (3.32 Å), 12.5 Pd–Pd (2.83 Å) and 6.2 Ba–Ba (3.47 Å) bonds per nm², for the two new faces together.", "The slab is bare and stoichiometric. A learned potential (PET-OMat) chose its cut and starting positions, from which r²SCAN relaxed it. A reconstruction may have been missed, and no other thickness was tried."], "structure": {"origin_choice": 2, "cell": {"a": 8.013}, "sites": [["Ba", "8a", 0.125, 0.125, 0.125], ["Pd", "16d", 0.5, 0.5, 0.5]], "relaxed_in": "r²SCAN", "starting_structure": "a calculated one from the Materials Project", "slab": {"atoms": 48, "thickness_A": 16.0, "surface_cell": {"a": 5.67, "b": 11.33, "gamma": 90.0}}}, "values": {"surface_energy_J_per_m2": 0.93, "work_function_eV": 2.84, "tensile_surface_stress_averaged_over_directions_N_per_m": 1.3, "outer_atoms_move_out_from_slab_middle_A": {"Pd": -0.27}}, "ground_state": {"method": "r²SCAN", "program": "dft", "energy_above_hull_meV_per_atom": 0, "magnetic_order": "none"}, "notes_on_the_results": {"notes": ["Another cut of this face gives 1.01 J/m², as the mean of its two sides.", "Another cut of this face gives 0.92 J/m²."]}, "run_times": {"this_property": ["The learned potential PET-OMat, first guess at the structure, which DFT may not use (6 atoms): 9 s on 4 vCPUs (AMD EPYC).", "The learned potential PET-OMat, screening and relaxations of candidate slabs, 3 runs (at most 112 atoms): from 36 s (1 face) to 1.9 min (7 faces) on 16 vCPUs, summing to 3.4 min.", "r²SCAN relaxation in a fixed cell (18 atoms, 49 k-points, cell with vacuum, 4 steps): 74 s on 16 vCPUs (AMD EPYC).", "r²SCAN single point (18 atoms, 100 k-points, cell with vacuum): 40 s on 16 vCPUs (AMD EPYC).", "r²SCAN single point, 3 runs (6 atoms): from 61 s (1,500 k-points) to 1.8 min (1,610 k-points) on 4 vCPUs (AMD EPYC), summing to 4.0 min.", "r²SCAN single point, 9 runs: from 25 s (12 atoms, 833 k-points) to 92 s (48 atoms, 50 k-points, cell with vacuum) on 16 vCPUs (AMD EPYC), summing to 9.1 min.", "r²SCAN relaxation in a fixed cell, 6 runs (cell with vacuum): from 45 s (24 atoms, 49 k-points, 4 steps) to 1.7 min (48 atoms, 28 k-points, 4 steps) on 16 vCPUs (AMD EPYC), summing to 6.5 min.", "Together these used 5.9 vCPU-hours.", "These runs were for 7 cuts of its faces together."]}}